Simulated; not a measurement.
{"formula": "TiCo5Ga2", "space_group": "I4/mmm", "property": "magnetic ground state among collinear orders", "method": {"name": "r²SCAN", "program": "dft", "known_error": "On metals of V to Ni other than oxides and halides in our tests, it told rightly whether a magnet has a net moment or is an antiferromagnet in 82 of 96, made strong magnets' net moments 14% too large on average, and gave moments to 13 of 22 that have no magnetic order. Its competing phases and elements may have used any of our builds. Put on one zero, their energies agreed within 0.13 meV per atom in nine of ten, but about one magnetic run in fifty ended in another state."}, "notes": ["The moments are spins alone, and a site's is that within a sphere whose radius is about 0.4 of its atom's shortest bond.", "A label such as Co1 counts that element's sites, in the structure's order.", "Moments that are too large can reverse the polarisation's sign, as they do in iron.", "r²SCAN puts the magnetic metals Cr, Fe and Co too low in energy beside many of their compounds, so one that has been made can seem unstable, most of all where that element is among its competing phases.", "In our tests r²SCAN made most magnetic metals' net moments too large, a few by over half. A weak moment can be several times too large, and even a large one may not be real."], "caution": "Some of these results are doubtful; see the notes after them.", "structure": {"cell": {"a": 4.091, "c": 11.455}, "sites": [["Ti", "2a", 0, 0, 0], ["Co", "2b", 0, 0, 0.5], ["Co", "8g", 0, 0.5, 0.1218], ["Ga", "4e", 0, 0, 0.2531]], "relaxed_in": "r²SCAN", "starting_structure": "a calculated one from the Alexandria database"}, "values": {"magnetic_order": "ferromagnetic", "kind_of_order_is_decided_in_this_method": true, "net_moment_μB_per_formula_unit": 6.99, "magnetisation_T": 0.85, "site_moments_μB": {"Ti": -0.28, "Co1": 2.22, "Co2": 1.42, "Ga": -0.03}, "spin_polarisation_at_fermi_level_percent": -4, "list_of_orders": [{"order": "parallel spins", "energy_meV_per_magnetic_atom": 0}, {"order": "spins opposed in none of the Co1–Co2 pairs at 2.48 Å, none of the Co2–Co2 pairs at 2.89 Å and all at 2.94 Å", "energy_meV_per_magnetic_atom": 41}, {"order": "spins opposed in 1/4 of the Co1–Co2 pairs at 2.48 Å, half of the Co2–Co2 pairs at 2.89 Å and none at 2.94 Å", "energy_meV_per_magnetic_atom": 66}, {"order": "spins opposed in all of the Co1–Co2 pairs at 2.48 Å, none of the Co2–Co2 pairs at 2.89 Å and all at 2.94 Å (1.0 to 1.3 μB on Co)", "energy_meV_per_magnetic_atom": 210}]}, "ground_state": {"method": "r²SCAN", "program": "dft", "energy_above_hull_meV_per_atom": 97}, "notes_on_the_results": {"notes": ["By their coarse meshes of k-points, the list's energies can be several meV off.", "The polarisation is averaged over about 0.1 eV, and is negative since it favours the minority spin.", "The opposed moments on Ti are too small to count in the order's name, and over 0.5 μB they would make it ferrimagnetic.", "This is the lowest state found from 19 collinear starts. The list's distances and energies, per Co, are from rougher runs with fewer k-points, on the structure relaxed from parallel spins. With the two compared states relaxed and with the full k-points, the best other state lies 26 meV per Co higher. The list leaves out further states, from +97 up.", "The best other state, which lay at +41 meV per Co in the rougher runs, has relaxed into a structure that differs from the ground state's by a strain of up to 3.1% and shifts of up to 0.03 Å. A start with parallel spins that is relaxed from there reaches no clearly lower form."]}}